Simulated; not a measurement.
{"formula": "LiIn2VCl5", "space_group": "Cmc2_1", "property": "magnetic ground state among collinear orders", "method": {"name": "r²SCAN+U+rVV10 (U = 1 eV on V)", "program": "dft", "known_error": "On oxides and halides with a U in our tests, it told rightly whether a magnet has a net moment or is an antiferromagnet in 158 of 184, missed measured ordered moments by 0.3 μB on average, and gave an order to 10 of 11 that really have none. Its competing phases and elements may have used any of our builds. Put on one zero, their energies agreed within 0.13 meV per atom in nine of ten, but about one magnetic run in fifty ended in another state."}, "notes": ["The moments are spins alone, and a site's is that within a sphere whose radius is about 0.4 of its atom's shortest bond.", "In our tests on five chlorides and bromides, the gap in r²SCAN with a U was up to 1.5 eV too narrow."], "caution": "Some of these results are doubtful; see the notes after them.", "structure": {"cell": {"a": 3.781, "b": 17.667, "c": 13.37}, "sites": [["Li", "4a", 0, 0.0593, 0], ["In", "4a", 0, 0.3684, 0.1398], ["In", "4a", 0, 0.3968, 0.7776], ["V", "4a", 0, 0.2915, 0.4277], ["Cl", "4a", 0, -0.0026, 0.1505], ["Cl", "4a", 0, 0.1507, 0.4508], ["Cl", "4a", 0, 0.1903, 0.0523], ["Cl", "4a", 0, 0.2222, 0.8057], ["Cl", "4a", 0, 0.4344, 0.3986]], "relaxed_in": "r²SCAN+U+rVV10 (U = 1 eV on V)", "starting_structure": "a calculated one from the Alexandria database"}, "values": {"magnetic_order": "ferromagnetic", "kind_of_order_is_decided_in_this_method": false, "net_moment_μB_per_formula_unit": 3.0, "magnetisation_T": 0.16, "site_moments_μB": {"V": 2.51}, "list_of_orders": [{"order": "spins opposed in none of the V–V pairs at 3.78 Å, all at 7.10 Å and all at 9.03 Å", "energy_meV_per_magnetic_atom": -0.1}, {"order": "spins opposed in none of the V–V pairs at 3.78 Å, all at 7.10 Å and none at 9.03 Å", "energy_meV_per_magnetic_atom": 0.0}, {"order": "spins opposed in none of the V–V pairs at 3.78 Å, half at 7.10 Å and all at 9.03 Å", "energy_meV_per_magnetic_atom": 0.0}, {"order": "spins opposed in none of the V–V pairs at 3.78 Å, half at 7.10 Å and none at 9.03 Å", "energy_meV_per_magnetic_atom": 0.0}, {"order": "parallel spins", "energy_meV_per_magnetic_atom": 0}, {"order": "spins opposed in all of the V–V pairs at 3.78 Å, half at 7.10 Å and half at 9.03 Å", "energy_meV_per_magnetic_atom": 1.2}]}, "ground_state": {"method": "r²SCAN+U+rVV10", "program": "dft", "energy_above_hull_meV_per_atom": 41}, "notes_on_the_results": {"notes": ["By their coarse meshes of k-points, the list's energies can be several meV off.", "The magnetic order is undecided, since the lowest states are too close to rank with confidence. One of them has opposed spins and no net moment, and the values are for another.", "This is the lowest state found from eight collinear starts. The list's distances and energies, per V, are from rougher runs with fewer k-points, on the structure relaxed from parallel spins. The differences below zero are too small for those runs to tell, and the lowest had no final run. The gap depends on the order: in r²SCAN+U+rVV10 and on the same k-points, another state, with opposed spins and no net moment, has a gap that is 0.11 eV wider. In the rougher runs, an opposed order at +1.2 meV per V has a gap in r²SCAN+U+rVV10 that is 0.23 eV wider than parallel spins'. The list leaves out further states, from 0.0 up."]}}